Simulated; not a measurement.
{"formula": "AgCd2InSe4", "space_group": "I-42m", "property": "point defect", "of": {"defect": "Li on Cd's site"}, "method": {"name": "r²SCAN+rVV10 supercell at one k-point, searched from several starting structures in PBEsol, corrected for its size, and set against HSE06's band edges", "program": "VASP 6.6.1, with our DFT code for the band edges and the permittivity, and pydefect 0.10.1 for the correction", "known_error": "Twenty-four acceptors' levels were 0.26 eV from measured ones on average, and mostly too deep; formation energies were 0.5 eV off for Schottky and Frenkel pairs, nearly all in halides, and a like calculation of neutral oxygen vacancies was 0.8 eV off."}, "notes": ["Charges from +1 to −1 were calculated, in a supercell of 48 atoms whose images lie 11.4 Å apart. There, at one mean-value k-point, away from Γ, VASP relaxed eight defect structures with PBEsol, and then, with r²SCAN+rVV10, the best at each charge that the defect held. A relaxation stops, often at its first step in the second functional, once it is predicted to gain under 4 meV more in the first or 8 meV in the second, and that gain is counted. One that runs out of steps may have up to 50 meV left. The size correction (after Kumagai and Oba) uses a static permittivity of 10.4 to 10.6 by axis.", "Only the nearest neighbours are listed, so longer bonds may be left out.", "The remaining notes are on the crystal's structure and ground state.", "r²SCAN+rVV10 puts Cu's and Ag's filled d levels too high, so such a compound's gap is typically 0.6 to 1.1 eV too narrow, and can close."], "values": {"host_band_gap_eV": 1.19, "stable_charges": [0, -1], "transition_levels": [{"charges": "0/-1", "above_valence_band_eV": 0.07, "below_conduction_band_eV": 1.13, "kind": "shallow acceptor"}], "formation_energy_with_fermi_level_at_valence_band_top_eV": {"+1": 1.64, "0": 0.98, "-1": 1.04}, "formation_energy_with_fermi_level_in_mid_gap_eV": 0.45, "growth_for_these_energies": {"favours_the_defect": "most", "chemical_potentials_from_elements_at_0_K_eV": {"Li": -2.27, "Cd": -1.4}, "in_equilibrium_with": ["solid CdSe from the Materials Project", "solid AgSe₂ (structure by analogy)", "solid Ag₂Se from the Materials Project", "solid LiAgIn₂Se₄ from OQMD"]}}, "structure": {"cell": {"a": 6.115, "c": 11.978}, "sites": [["Ag", "2a", 0, 0, 0], ["Cd", "4d", 0, 0.5, 0.25], ["In", "2b", 0, 0, 0.5], ["Se", "8i", 0.2468, 0.2468, 0.3769]], "relaxed_in": "r²SCAN+rVV10", "starting_structure": "a calculated one from the Alexandria database"}, "ground_state": {"method": "r²SCAN+rVV10", "program": "our DFT code", "energy_above_hull_meV_per_atom": 1, "magnetic_order": "none"}, "notes_on_the_results": {"notes": ["Aligned by the mean electrostatic potential, HSE06's valence-band top lies 0.32 eV below r²SCAN+rVV10's, and its conduction-band bottom 0.24 eV above r²SCAN+rVV10's, whose gap is 0.63 eV with the supercell's settings. Unless it is said below, a deep level stays put while those edges move, so its depth changes by that edge's shift.", "The level (0/−1) is shallow: no deeper state of its hole was found by a search that began in PBEsol, and a hydrogen-like model with a calculated band mass of 0.52 free-electron masses binds it by roughly 0.065 eV. No positive state was found to be stable in the gap (though the crossing (+1/−1) lies only 0.30 eV inside the valence band).", "At a charge of −1, it has 4 Se at 2.53 Å, where Cd had 4 Se at 2.64 Å.", "At a charge of +1 it or the atoms near it can rearrange, but the best such structure that was found misses being stable by 0.66 eV where it comes nearest: it has 4 Se at 2.40 to 2.60 Å, where Cd had 4 Se at 2.64 Å, and lies 0.5 Å off the site, and 2 Se atoms have moved 0.9 to 1.1 Å off their sites.", "These energies put the crystal 1 meV per atom above its competing phases of other formulas, which is within the functional's error, so it is taken as level with them, which narrows the chemical potentials' range or fixes them.", "With the Fermi level less than 0.15 eV below the conduction-band bottom its energy is below zero, so it would form until it had pushed the Fermi level back."]}, "run_times": {"this_property": ["Our DFT code, r²SCAN single point, 2 runs (8 atoms): 6 s (75 k-points) and 12 s (200 k-points) on 4 vCPUs (Intel Xeon 6975P-C).", "Our DFT code, r²SCAN single point with band energies, 3 runs (8 atoms): from 8 s (75 k-points, bands at 4 k-points) to 14 s (5×5×5 k-mesh, bands at 70 k-points) on 4 vCPUs, summing to 31 s.", "Our DFT code, HSE06 single point (8 atoms, 75 k-points): 36 s on 16 vCPUs (AMD EPYC).", "Our DFT code, r²SCAN DFPT Γ-point phonons, permittivity and Born charges with their ground state (8 atoms, 200 k-points, further k-points of its own for the field's response): 4.3 min on 4 vCPUs (Intel Xeon 6975P-C).", "pydefect, finite-size charge corrections, 7 runs: 2 s each on 4 vCPUs, summing to 14 s.", "Its runs, timed or not, include those on the perfect crystal, and any on an element, but not those behind its hull of competing phases."]}}